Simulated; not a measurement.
{"formula": "Sr2FeIr2", "space_group": "Immm", "property": "Mössbauer parameters", "of": {"nucleus": "193Ir"}, "method": {"name": "r²SCAN", "program": "dft", "known_error": "These runs use the DFT code's usual PAW data, as the ground state did."}, "notes": ["The hyperfine field rests on the calculated magnetic order, leaves out its orbital and dipolar parts, which can be as large, and isn't given as a value. It has hardly been tested at this nucleus, and may be several times off.", "Spin–orbit coupling is left out, which can move the gradients at and beside Ir. In our tests it moved some heavy elements' by next to nothing, and Bi's in Bi₂Se₃ by over half.", "The gradients are those of the magnetic state, whose order, uneven filling of the orbitals or slight distortion can give a site a gradient or an asymmetry that the structure's symmetry forbids.", "The remaining notes are on the crystal's structure and ground state.", "r²SCAN puts the magnetic metals Cr, Fe and Co too low in energy beside many of their compounds, so one that has been made can seem unstable, most of all where that element is among its competing phases.", "r²SCAN can give a metal moments that are too large, or that the real one lacks, and can choose the wrong order."], "structure": {"cell": {"a": 4.26, "b": 5.377, "c": 9.751}, "sites": [["Sr", "4i", 0, 0, 0.3007], ["Fe", "2b", 0, 0.5, 0.5], ["Ir", "4g", 0, 0.2595, 0]], "relaxed_in": "r²SCAN", "starting_structure": "a calculated one from the Alexandria database"}, "values": {"sites": {"Ir": {"isomer_shift_mm_per_s": 1.97, "quadrupole_splitting_mm_per_s": -3.66, "Vzz_1e21_V_per_m2": -21.9, "asymmetry": 0.72, "Vzz_axis": "along b (towards a neighbouring Ir)", "contact_hyperfine_field_T": null}}}, "ground_state": {"method": "r²SCAN", "program": "dft", "energy_above_hull_meV_per_atom": 77, "magnetic_order": "ferrimagnetic"}, "notes_on_the_results": {"notes": ["The parameters are for atoms at rest. Velocities are for the γ ray of 73 keV. The splitting has the sign of eQVzz, for the ground level's tabulated quadrupole moment Q of +751 mb (Stone, IAEA, INDC(NDS)-0833, 2021).", "At Ir the calculation gives a contact hyperfine field of −1.4 to +0.4 T, counted as positive along the crystal's net spin moment.", "By Löwdin's projections in the DFT code, Ir's d orbitals hold 8.14 electrons, and dxy + dx²−y² − (dxz + dyz)/2 − dz² is +0.25, with z along the axis of Vzz. These counts move charge from anions to cations, so they compare only between sites with like neighbours, and to about 0.03 electron. A positive imbalance makes Vzz more positive, but uneven p orbitals, which aren't counted, often outweigh it.", "The isomer shift is against Ir metal, from the density at the nucleus by a straight line that is fitted to the measured shifts of 7 sites. So few sites make the known error itself unsure, and five of them are complex ions, which we calculated in salts of our own choice."]}, "run_times": {"this_property": ["r²SCAN single point with electric field gradients (10 atoms, 1,800 k-points, spin-polarised): 7.4 min on 16 vCPUs (Intel Xeon).", "r²SCAN single point with electric field gradients on a coarser k-mesh as a check (10 atoms, 968 k-points, spin-polarised): 2.5 min on 16 vCPUs (Intel Xeon).", "r²SCAN single point (10 atoms, 432 k-points, spin-polarised): 51 s on 16 vCPUs (AMD EPYC).", "Together these used 2.9 vCPU-hours."]}}